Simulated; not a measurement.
{"formula": "Rb2NaInCl6", "space_group": "P2_1/c", "property": "electric field gradients and quadrupole couplings", "method": {"name": "r²SCAN+rVV10", "program": "dft", "known_error": "In our tests on 74 crystals, 83 quadrupole couplings of various elements lay typically 10% from the measured ones, and within 25% four times in five, though small ones can be far off."}, "notes": ["The gradients are for atoms at rest. Vzz is the tensor's principal value of largest size. A coupling is the size of eQVzz/h, for the isotope's tabulated quadrupole moment Q (Stone, IAEA, INDC(NDS)-0833, 2021). A site's number counts its element's sites in the structure's order.", "Spin–orbit coupling is left out, which can move the gradients at and beside In. In our tests it moved some heavy elements' by next to nothing, and Bi's in Bi₂Se₃ by over half.", "The remaining notes are on the crystal's structure and ground state.", "The gap of a halide in r²SCAN+rVV10 is typically 25 to 35% too narrow, by our tests."], "caution": "The crystal's structure or ground state is in some doubt; see the notes after the results.", "structure": {"cell": {"a": 7.26, "b": 7.301, "c": 12.671, "beta": 125.03}, "sites": [["Rb", "4e", 0.2589, 0.0388, 0.75], ["Na", "2a", 0, 0, 0], ["In", "2d", 0.5, 0, 0.5], ["Cl", "4e", 0.2084, 0.0006, 0.2598], ["Cl", "4e", 0.2498, 0.7026, 0.0277], ["Cl", "4e", 0.3232, 0.2209, 0.0243]], "relaxed_in": "r²SCAN+rVV10", "starting_structure": "a calculated one from the Alexandria database"}, "values": {"sites": {"Rb": {"Vzz_1e21_V_per_m2": 1.8, "asymmetry": 0.52, "isotope": "87Rb", "quadrupole_coupling_size_MHz": 5.81, "highest_NQR_line_MHz": 3.04}, "Na": {"Vzz_1e21_V_per_m2": 0.073, "asymmetry": 0.44, "isotope": "23Na", "quadrupole_coupling_size_MHz": 0.184, "highest_NQR_line_MHz": 0.095}, "In": {"Vzz_1e21_V_per_m2": 0.26, "asymmetry": 0.3, "isotope": "115In", "quadrupole_coupling_size_MHz": 4.82, "highest_NQR_line_MHz": 0.797}, "Cl1": {"Vzz_1e21_V_per_m2": 11.3, "asymmetry": 0.03, "Vzz_axis": "towards a neighbouring In", "isotope": "35Cl", "quadrupole_coupling_size_MHz": 22.2, "highest_NQR_line_MHz": 11.1}, "Cl2": {"Vzz_1e21_V_per_m2": 11.3, "asymmetry": 0.06, "Vzz_axis": "towards a neighbouring In", "isotope": "35Cl", "quadrupole_coupling_size_MHz": 22.2, "highest_NQR_line_MHz": 11.1}, "Cl3": {"Vzz_1e21_V_per_m2": 11.3, "asymmetry": 0.06, "Vzz_axis": "towards a neighbouring In", "isotope": "35Cl", "quadrupole_coupling_size_MHz": 22.4, "highest_NQR_line_MHz": 11.2}}}, "ground_state": {"method": "r²SCAN+rVV10", "program": "dft", "energy_above_hull_meV_per_atom": 0, "magnetic_order": "none"}, "notes_on_the_results": {"notes": ["By Löwdin's projections, Cl1's p orbital along the axis of Vzz holds 1.73 electrons, and the two across it 1.94 each on average; Cl2's p orbital along the axis of Vzz holds 1.73 electrons, and the two across it 1.94 each on average; Cl3's p orbital along the axis of Vzz holds 1.73 electrons, and the two across it 1.94 each on average. These counts move charge from anions to cations, so they compare only between sites with like neighbours, and to about 0.03 electron. In our tests such counts followed large changes of a gradient, but not always those of about 10%.", "The remaining notes are on the crystal's structure and ground state.", "Learned potentials relaxed some other structures of this formula and put them higher, and DFT didn't calculate them, so one may still be lower."]}, "run_times": {"this_property": ["r²SCAN+rVV10 single point with electric field gradients (20 atoms, 72 k-points): 13 s on 16 vCPUs (Intel Xeon).", "r²SCAN+rVV10 single point (20 atoms, 72 k-points): 24 s on 16 vCPUs (Intel Xeon).", "Together these used 9.9 vCPU-minutes."]}}